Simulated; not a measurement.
{"formula": "Y2AuAl6Ge4", "space_group": "R-3m", "property": "orbital make-up of the electronic states", "method": {"name": "r²SCAN, with Löwdin's projections of the states", "program": "our DFT code", "known_error": "In our tests on 61 crystals, our DFT code and VASP agreed within 0.05 eV on a centre and 1 point on a share nine times in ten, but another choice of orbitals often changes a share by 10 to 60% of itself, and typically moves a centre by 0.1 eV, or by 0.3 for an early metal's d and 0.7 for a metal's p."}, "notes": ["Our DFT code projects the states on free atoms' orbitals, made orthogonal by Löwdin's method, and our own script averages over energy, so counts and shares are approximate.", "A shell's centre is the mean energy of the middle 80% of its filled states, over all its element's atoms, and its marks are the means around their 10% and 90% points. Its count includes its share of the bonds, so a formally empty shell has one too.", "Energies are from the Fermi level, and states are counted down to −12 eV, or −17 for Y 4d, Al 3p, Ge 4s and Ge 4p. A shell may have gaps between its marks, so its centre is a mean and needn't be a level. Weight in a distant band can pull a mark far out, and the centre too.", "Densities of states are of both spins, and are converged to about 5%, except beside narrow peaks and in dips. Those at the Fermi level are averaged over about 0.1 eV, so beside a steep edge they take in its tail.", "The rest of the states lies in shells that aren't named, such as most elements' outer s, or in no orbital, as between the atoms. Most metals' empty p shells aren't projected on, so their neighbours' counts and shares take in part of that weight.", "The d shell of Y is wide enough to take in part of the neighbours' states, so its weight in the filled states and at the Fermi level can be too high.", "These states are calculated without spin–orbit coupling, which would split Au 5d."], "values": {"filled_shells": {"Y 4d": {"electrons_per_atom": 2.1, "centre_eV": -3.11, "lower_mark_eV": -8.1, "upper_mark_eV": -0.5}, "Au 5d": {"electrons_per_atom": 9.5, "centre_eV": -7.01, "lower_mark_eV": -7.7, "upper_mark_eV": -5.6}, "Al 3p": {"electrons_per_atom": 2.0, "centre_eV": -4.85, "lower_mark_eV": -10.2, "upper_mark_eV": -1.5}, "Ge 4s": {"electrons_per_atom": 1.3, "centre_eV": -9.6, "lower_mark_eV": -11.3, "upper_mark_eV": -5.0}, "Ge 4p": {"electrons_per_atom": 3.2, "centre_eV": -3.61, "lower_mark_eV": -6.4, "upper_mark_eV": -1.6}}, "states_at_the_fermi_level_per_eV_per_atom": 0.22, "mean_states_per_eV_per_atom_in_ranges_from_the_fermi_level": {"−1.5 to 0 eV": 0.2, "−0.3 to 0 eV": 0.2, "0 to 0.3 eV": 0.24, "0 to 1.5 eV": 0.42}, "shares_at_the_fermi_level_percent": {"Y 4d": 39, "Al 3p": 24, "Ge 4p": 15, "Ge 4s": 3, "Au 5d": 1, "the rest": 19}, "states_at_the_fermi_level_per_eV_per_atom_of_its_element": {"Y 4d": 0.56, "Au 5d": 0.021, "Al 3p": 0.11, "Ge 4s": 0.024, "Ge 4p": 0.11}}, "structure": {"cell": {"a": 4.217, "c": 50.934}, "sites": [["Y", "6c", 0, 0, 0.4339], ["Au", "3a", 0, 0, 0], ["Al", "6c", 0, 0, 0.0504], ["Al", "6c", 0, 0, 0.1851], ["Al", "6c", 0, 0, 0.318], ["Ge", "6c", 0, 0, 0.135], ["Ge", "6c", 0, 0, 0.2663]], "relaxed_in": "r²SCAN", "starting_structure": "a calculated one, made by putting other elements into a structure from the Materials Project or the Crystallography Open Database and relaxing it with the learned potential PET-OMat"}, "ground_state": {"method": "r²SCAN", "program": "our DFT code", "energy_above_hull_meV_per_atom": 0, "magnetic_order": "none"}, "notes_on_the_results": {"notes": ["Within 1.5 eV of the Fermi level the density of states, per eV and atom and averaged over about 0.1 eV, is highest (0.65) at +1.15 eV. Within 1.5 eV of the Fermi level it is lowest (0.16) at −0.70 eV."]}, "run_times": {"this_property": ["Our DFT code, r²SCAN single point with density of states (13 atoms, 10×10×10 k-mesh, 18×18×18 k-mesh for the density of states): 45 s on 16 vCPUs (AMD EPYC)."]}}